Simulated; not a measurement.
{"formula": "KCu3Te2", "space_group": "C2/m", "property": "infrared spectrum", "method": {"name": "r²SCAN, from the harmonic vibrations at Γ and the Born charges", "program": "dft", "known_error": "In our tests of r²SCAN on 200 measured infrared and Raman lines of 41 crystals, half of the frequencies were within 1.6% and nine in ten within 7%, soft ones worst, but no intensity was compared with a measurement."}, "notes": ["By symmetry, the optical modes are 12Ag + 6Bg, seen in Raman spectra alone; and 5Au + 10Bu, seen in infrared spectra alone.", "Only a few kinds of bond are examined in naming a mode's motion, so it may also stretch others.", "The lines are at their harmonic, transverse frequencies. Stability away from Γ wasn't calculated. Intensities are areas, averaged over directions and for a mole of the formula as it's written. A relative one has the largest as 100, and is null where symmetry forbids the line. Brackets give the direction of the field that is absorbed. Only the main shares of the kinetic energy are given.", "The values leave out spin–orbit coupling.", "The remaining notes are on the crystal's structure and ground state.", "r²SCAN puts Cu's and Ag's filled d levels too high, so such a compound's gap is typically 0.6 to 1.1 eV too narrow, and can close."], "caution": "Some of these results are doubtful; see the notes after them.", "structure": {"cell": {"a": 16.455, "b": 4.233, "c": 8.694, "beta": 111.02}, "sites": [["K", "4i", 0.1312, 0, 0.0438], ["Cu", "4i", 0.0863, 0, 0.4147], ["Cu", "4i", 0.3004, 0, 0.5227], ["Cu", "4i", 0.4173, 0, 0.4094], ["Te", "4i", 0.2034, 0, 0.6993], ["Te", "4i", 0.4782, 0, 0.7513]], "relaxed_in": "r²SCAN", "starting_structure": "a measured one from the Crystallography Open Database"}, "values": {"infrared_active_lines": 15, "strongest_line_cm-1": 110, "its_intensity_km_per_mol": 113, "total_intensity_km_per_mol": 399, "highest_polar_longitudinal_frequency_cm-1": 214, "lines": [{"frequency_cm-1": 18, "symmetry": "Bu (⊥ b)", "relative_intensity": 0, "raman_active": false, "kinetic_energy": "Cu 96%"}, {"frequency_cm-1": 29, "symmetry": "Bg", "relative_intensity": null, "raman_active": true, "kinetic_energy": "Cu 60%, Te 40%"}, {"frequency_cm-1": 32, "symmetry": "Ag", "relative_intensity": null, "raman_active": true, "kinetic_energy": "Cu 73%, Te 23%"}, {"frequency_cm-1": 41, "symmetry": "Au (∥ b)", "relative_intensity": 7, "raman_active": false, "kinetic_energy": "Cu 56%, Te 44%"}, {"frequency_cm-1": 47, "symmetry": "Au (∥ b)", "relative_intensity": 29, "raman_active": false, "kinetic_energy": "Cu 59%, Te 40%", "motion": "stretches Cu–Te"}, {"frequency_cm-1": 48, "symmetry": "Bg", "relative_intensity": null, "raman_active": true, "kinetic_energy": "Te 84%"}, {"frequency_cm-1": 52, "symmetry": "Ag", "relative_intensity": null, "raman_active": true, "kinetic_energy": "Cu 66%, Te 29%"}, {"frequency_cm-1": 53, "symmetry": "Bu (⊥ b)", "relative_intensity": 5, "raman_active": false, "kinetic_energy": "Cu 89%"}, {"frequency_cm-1": 60, "symmetry": "Ag", "relative_intensity": null, "raman_active": true, "kinetic_energy": "Cu 72%, Te 27%", "motion": "stretches Cu–Te"}, {"frequency_cm-1": 75, "symmetry": "Au (∥ b)", "relative_intensity": 6, "raman_active": false, "kinetic_energy": "Cu 56%, K 31%"}, {"frequency_cm-1": 78, "symmetry": "Ag", "relative_intensity": null, "raman_active": true, "kinetic_energy": "Te 51%, K 26%, Cu 23%"}, {"frequency_cm-1": 83, "symmetry": "Bg", "relative_intensity": null, "raman_active": true, "kinetic_energy": "Cu 56%, Te 23%, K 20%"}, {"frequency_cm-1": 84, "symmetry": "Bu (⊥ b)", "relative_intensity": 2, "raman_active": false, "kinetic_energy": "Cu 66%, K 20%"}, {"frequency_cm-1": 88, "symmetry": "Ag", "relative_intensity": null, "raman_active": true, "kinetic_energy": "Te 58%, K 23%, Cu 19%"}, {"frequency_cm-1": 94, "symmetry": "Bg", "relative_intensity": null, "raman_active": true, "kinetic_energy": "K 69%, Te 18%"}, {"frequency_cm-1": 95, "symmetry": "Bu (⊥ b)", "relative_intensity": 22, "raman_active": false, "kinetic_energy": "K 54%, Te 33%"}, {"frequency_cm-1": 99, "symmetry": "Bu (⊥ b)", "relative_intensity": 12, "raman_active": false, "kinetic_energy": "Te 60%, K 21%, Cu 19%"}, {"frequency_cm-1": 101, "symmetry": "Au (∥ b)", "relative_intensity": 75, "raman_active": false, "kinetic_energy": "K 60%, Te 23%, Cu 18%"}, {"frequency_cm-1": 106, "symmetry": "Ag", "relative_intensity": null, "raman_active": true, "kinetic_energy": "K 48%, Cu 36%, Te 16%"}, {"frequency_cm-1": 110, "symmetry": "Bu (⊥ b)", "relative_intensity": 100, "raman_active": false, "kinetic_energy": "K 85%"}, {"frequency_cm-1": 115, "symmetry": "Ag", "relative_intensity": null, "raman_active": true, "kinetic_energy": "Cu 87%", "motion": "stretches Cu–Te"}, {"frequency_cm-1": 115, "symmetry": "Bg", "relative_intensity": null, "raman_active": true, "kinetic_energy": "Cu 91%", "motion": "stretches Cu–Te"}, {"frequency_cm-1": 124, "symmetry": "Ag", "relative_intensity": null, "raman_active": true, "kinetic_energy": "K 88%"}, {"frequency_cm-1": 132, "symmetry": "Bu (⊥ b)", "relative_intensity": 7, "raman_active": false, "kinetic_energy": "Te 91%"}, {"frequency_cm-1": 144, "symmetry": "Ag", "relative_intensity": null, "raman_active": true, "kinetic_energy": "Te 91%", "motion": "stretches Cu–Te"}, {"frequency_cm-1": 157, "symmetry": "Bu (⊥ b)", "relative_intensity": 46, "raman_active": false, "kinetic_energy": "Cu 67%, Te 32%", "motion": "stretches Cu–Te"}, {"frequency_cm-1": 160, "symmetry": "Ag", "relative_intensity": null, "raman_active": true, "kinetic_energy": "Cu 52%, Te 46%", "motion": "stretches Cu–Te"}, {"frequency_cm-1": 183, "symmetry": "Bg", "relative_intensity": null, "raman_active": true, "kinetic_energy": "Cu 74%, Te 26%", "motion": "stretches Cu–Te"}, {"frequency_cm-1": 184, "symmetry": "Au (∥ b)", "relative_intensity": 17, "raman_active": false, "kinetic_energy": "Cu 72%, Te 28%", "motion": "stretches Cu–Te"}, {"frequency_cm-1": 192, "symmetry": "Bu (⊥ b)", "relative_intensity": 23, "raman_active": false, "kinetic_energy": "Cu 72%, Te 28%", "motion": "stretches Cu–Te"}, {"frequency_cm-1": 193, "symmetry": "Ag", "relative_intensity": null, "raman_active": true, "kinetic_energy": "Cu 69%, Te 31%", "motion": "stretches Cu–Te"}, {"frequency_cm-1": 210, "symmetry": "Ag", "relative_intensity": null, "raman_active": true, "kinetic_energy": "Cu 90%", "motion": "stretches Cu–Te"}, {"frequency_cm-1": 214, "symmetry": "Bu (⊥ b)", "relative_intensity": 0, "raman_active": false, "kinetic_energy": "Cu 85%", "motion": "stretches Cu–Te"}]}, "ground_state": {"method": "r²SCAN", "program": "dft", "energy_above_hull_meV_per_atom": 20, "magnetic_order": "none"}, "notes_on_the_results": {"notes": ["The Born charges, as means over directions and each element's atoms, are 1.39 for K, 0.72 for Cu and −1.77 for Te. A line's dipole needn't follow from the mean Born charges, since their principal values run from 1.06 to 2.00 for K, from −0.02 to 1.12 for Cu and from −2.51 to −1.48 for Te.", "The lowest vibration at Γ, at 18 cm⁻¹, is too near zero to tell whether the crystal would distort."]}, "run_times": {"this_property": ["r²SCAN DFPT Γ-point phonons, permittivity and Born charges with their ground state (12 atoms, 96 k-points, further k-points of its own for the field's response): 2.1 min on 16 vCPUs (Intel Xeon)."]}}